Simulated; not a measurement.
{"formula": "Sc3Pt2Ga3", "space_group": "P-62m", "property": "relaxed structure and formation energy", "method": {"name": "r²SCAN", "program": "dft", "known_error": "On alloys and other crystals with few anions or none in our tests, it missed measured formation enthalpies by 0.05 eV per atom and volumes by 1.5% on average. Its competing phases and elements may have used any of our builds. Put on one zero, their energies agreed within 0.13 meV per atom in nine of ten, but about one magnetic run in fifty ended in another state."}, "notes": ["A learned potential took the relaxation's first steps, and DFT finished it. No distortion of lower symmetry was looked for, except any that an order of spins or orbitals brings, so the crystal may be unstable against one.", "The values with spin–orbit coupling rest on a further run, with no atom moved. All the others leave it out.", "The hull is built from a list of measured and predicted phases of these elements, in the same method. Most of those were relaxed by a learned potential and then loosely by DFT, which in a few left the potential's cell as it was.", "In our tests the cohesive energies of 22 transition metals missed by 0.4 eV per atom on average, and a compound carries its elements' errors in proportion.", "The states at the Fermi level are averaged over about 0.1 eV.", "The formation energy is relative to hcp Sc (ferromagnetic in r²SCAN, unlike the real metal; the moments lower that metal by about 40 meV per Sc atom), fcc Pt and α-Ga.", "Our list of phases has no other structure of this formula, so none was compared."], "values": {"formation_energy_eV_per_atom": -0.952, "energy_above_hull_meV_per_atom": 92, "cohesive_energy_eV_per_atom": 4.95, "band_gap_eV": 0.0, "states_at_fermi_level_per_eV_per_atom": 0.52, "unenhanced_sommerfeld_coefficient_mJ_per_K2_per_mol_of_atoms": 1.24, "density_g_per_cm3": 8.38, "volume_Å3_per_atom": 18.2, "magnetic_order": "none", "formation_energy_with_spin_orbit_eV_per_atom": -0.945, "band_gap_with_spin_orbit_eV": 0.0, "states_at_fermi_level_with_spin_orbit_per_eV_per_atom": 0.5, "dimensions_of_bonding": 3, "is_polar": false, "nearest_neighbours_Å": {"Sc–Pt": 2.72, "Pt–Ga": 2.79}, "neighbours": {"Sc": "4 Pt at 2.72 Å, 6 Ga (4 at 3.02 and 2 at 3.06 Å) and 2 Sc at 3.36 Å", "Pt": "6 Sc at 2.72 Å and 3 Ga at 2.79 Å", "Ga": "2 Pt at 2.79 Å, 2 Ga at 2.83 Å and 6 Sc (4 at 3.02 and 2 at 3.06 Å)"}, "shortest_distances_of_other_pairs_Å": {"Pt–Pt": 3.36}, "lowest_mixture_of_other_formulas": [{"formula": "ScPtGa", "space_group": "Pnma", "share_of_atoms": 0.469, "formation_energy_eV_per_atom": -1.152, "structure_is_from": "the Materials Project"}, {"formula": "Sc3PtGa5", "space_group": "P-62m", "share_of_atoms": 0.281, "formation_energy_eV_per_atom": -0.868, "structure_is_by_analogy": true}, {"formula": "Sc2PtGa", "space_group": "P2_1/m", "share_of_atoms": 0.25, "formation_energy_eV_per_atom": -1.037, "structure_is_by_analogy": true}], "energy_above_that_mixture_meV_per_atom": 92}, "structure": {"cell": {"a": 7.074, "c": 3.359}, "sites": [["Sc", "3f", 0.4076, 0, 0], ["Pt", "2d", "1/3", "2/3", 0.5], ["Ga", "3g", 0.7689, 0, 0.5]], "relaxed_in": "r²SCAN", "before_relaxation": {"source": "a calculated one from the Alexandria database", "space_group": "P-62m", "cell": {"a": 7.206, "c": 3.29}, "sites": [["Sc", "3f", 0.4049, 0, 0], ["Pt", "2d", "1/3", "2/3", 0.5], ["Ga", "3g", 0.7697, 0, 0.5]]}}, "notes_on_the_results": {"notes": ["No lower state came from starting with parallel or opposed spins."]}, "run_times": {"relaxation_and_ground_state": ["The learned potential PET-MAD, first guess at the structure, which DFT may not use (8 atoms): 15 s on 4 vCPUs (AMD EPYC).", "r²SCAN single point, 11 runs: from 9 s (8 atoms, 275 k-points, light settings) to 33 s (16 atoms, 150 k-points, spin-polarised, light settings) on 4 vCPUs, summing to 2.9 min.", "r²SCAN single point, 3 runs (16 atoms, spin-polarised, light settings): from 22 s (198 k-points) to 29 s (216 k-points) on 16 vCPUs (AMD EPYC), summing to 78 s.", "r²SCAN relaxation (8 atoms, 297 k-points, 4 steps): 15 s on 4 vCPUs (AMD EPYC).", "r²SCAN relaxation (8 atoms, 735 k-points, 5 steps): 13 s on 16 vCPUs (AMD EPYC).", "r²SCAN single point with band energies (8 atoms, 432 k-points, bands at 162 k-points): 24 s on 4 vCPUs (AMD EPYC).", "r²SCAN single point with density of states (8 atoms, 144 k-points, 1,152-point k-mesh for the density of states): 15 s on 4 vCPUs (AMD EPYC).", "r²SCAN+SOC single point with density of states (8 atoms, 144 k-points, 1,152-point k-mesh for the density of states): 21 s on 16 vCPUs (AMD EPYC).", "Together these used 46 vCPU-minutes."]}}